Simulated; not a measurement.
{"formula": "Mg4ZnO5", "space_group": "C2/m", "property": "point defect", "of": {"defect": "interstitial H"}, "method": {"name": "DD-RSH-CAM supercell at one k-point, with the atoms held where r²SCAN left them after a search in PBEsol, and corrected for its size", "program": "VASP 6.6.1, with our DFT code for the band gap and the permittivities, and pydefect 0.10.1 for the correction", "known_error": "Hydrogen's levels were 0.13 eV from measured ones on average in eight semiconductors, though in wide gaps it came out deep where a shallow state is also seen."}, "notes": ["Charges from +1 to −1 were calculated, in a supercell of 100 atoms whose images lie 9.9 Å apart. There, at one mean-value k-point, away from Γ, VASP relaxed eleven defect structures with PBEsol, and then, with r²SCAN, the best at each charge that the defect held. A relaxation stops, often at its first step in the second functional, once it is predicted to gain under 4 meV more in the first or 8 meV in the second, and that gain is counted. One that runs out of steps may have up to 50 meV left. The size correction (after Kumagai and Oba) uses a static permittivity of 11.5 to 12.3 by axis.", "Only its likeliest places were calculated, so a lower one may have been missed. Only the nearest neighbours are listed, so longer bonds may be left out.", "In our tests on nine oxides of Zn, Cd or main-group metals, DD-RSH-CAM's gap was always wider than the measured one, by 0.7 eV on average. So this gap may be too wide, and levels may lie nearer one edge or both than is given.", "The remaining notes are on the crystal's structure and ground state.", "The gap in r²SCAN is typically 20 to 30% too narrow, by our tests."], "caution": "Some of these results are doubtful; see the notes after them.", "structure": {"cell": {"a": 9.89, "b": 2.984, "c": 7.304, "beta": 119.53}, "sites": [["Mg", "4i", 0.2017, 0, 0.7996], ["Mg", "4i", 0.4016, 0, 0.602], ["Zn", "2a", 0, 0, 0], ["O", "2c", 0, 0, 0.5], ["O", "4i", 0.2013, 0, 0.303], ["O", "4i", 0.3974, 0, 0.1022]], "relaxed_in": "r²SCAN", "starting_structure": "a calculated one from the Alexandria database"}, "values": {"host_band_gap_eV": 7.3, "stable_charges": [1, -1], "transition_levels": [{"charges": "+1/-1", "above_valence_band_eV": 5.71, "below_conduction_band_eV": 1.59}]}, "ground_state": {"method": "r²SCAN", "program": "our DFT code", "energy_above_hull_meV_per_atom": 18, "magnetic_order": "none"}, "notes_on_the_results": {"notes": ["VASP then ran DD-RSH-CAM on three of the defect's structures and on the perfect cell, with the atoms held. Those are the states that were stable in r²SCAN or might become so, and the hybrid hasn't tested any other charge. The valence-band top is the perfect cell's highest level, moved by r²SCAN's step from its k-point to the true top, and the gap of 7.3 eV is DD-RSH-CAM's by our DFT code. DD-RSH-CAM's share of exact exchange falls from 100% at short range to 30% at long range, which is the inverse of the crystal's electronic permittivity, and is half way between at 0.3 Å.", "As the Fermi level rises through the gap, the defect's charge goes from +1 to −1. (+1/−1) lies 5.71 eV above the valence-band top and 1.59 eV below the conduction-band bottom. It takes more than one electron at once (negative U), and there the charge 0 lies 0.64 eV higher.", "Counting from the valence-band top, the study from r²SCAN's energies, in HSE06's gap of 5.4 eV, has (+1/−1) at 4.32 eV. That puts (+1/−1) 1.08 eV below HSE06's conduction-band bottom.", "At a charge of +1, it has 1 O at 0.95 Å. At a charge of −1, it has 2 Zn at 1.65 Å and 2 Mg at 1.94 Å.", "Not every starting structure settled in the search for a distortion that traps an electron at a charge of +1, so a lower state at a charge of 0 may have been missed."]}, "run_times": {"this_property": ["Our DFT code, r²SCAN DFPT permittivity and Born charges with their ground state (10 atoms, 108 k-points, further k-points of its own for the field's response): 9 s on 16 vCPUs (AMD EPYC).", "Our DFT code, RPA@r²SCAN dielectric matrix at one q-point with its ground state (10 atoms, 9 k-points, 842 empty bands, 150 eV screening cutoff): 15 s on 4 vCPUs (AMD EPYC).", "Our DFT code, DD-RSH-CAM single point (10 atoms, 81 k-points): 24 s on 16 vCPUs (AMD EPYC).", "Our DFT code, DD-RSH-CAM's screened stand-in single point with band energies (10 atoms, 81 k-points, bands at 4 k-points): 40 s on 16 vCPUs (AMD EPYC).", "Our DFT code, r²SCAN single point (10 atoms, 108 k-points): 5 s on 4 vCPUs (Intel Xeon 6975P-C).", "Our DFT code, HSE06 single point with band energies (10 atoms, 81 k-points, bands at 4 k-points): 25 s on 16 vCPUs (AMD EPYC).", "Our DFT code, r²SCAN single point with band energies (10 atoms, 225 k-points, bands at 4 k-points): 6 s on 4 vCPUs (AMD EPYC 9R45).", "Our DFT code, r²SCAN DFPT Γ-point phonons, permittivity and Born charges with their ground state (10 atoms, 108 k-points, further k-points of its own for the field's response): 68 s on 4 vCPUs (Intel Xeon Platinum 8488C).", "pydefect, finite-size charge corrections, 19 runs: 2 to 6 s each on 4 vCPUs (AMD EPYC), summing to 55 s.", "Its runs, timed or not, include those on the perfect crystal, and the semilocal search for the defect's structures."]}}